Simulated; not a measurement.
{"title": "A matched pair for the selective deposition of Mo: Mo(CO)₆, with SiMe₂(nBu)(NMe₂) as the inhibitor, on Mo(110) and on Si₃N₄", "precursor": "Mo(CO)₆ [hexacarbonylmolybdenum]", "inhibitor": "SiMe₂(nBu)(NMe₂) [butyl(dimethylamino)dimethylsilane]", "co-reactant": "H₂ [hydrogen]", "series": ["Selective deposition: Mo(CO)₆ [hexacarbonylmolybdenum], after each inhibitor, on two surfaces. The first is bare Mo(110), and the second is amorphous Si₃N₄ with 4.3 NH₂ and 4.3 NH per nm²"], "method": "Plane-wave PAW DFT, on periodic slabs. Learned potentials quenched any glass and proposed the poses and paths, and r²SCAN+rVV10 refined the lowest, so it gives the structures, bond lengths and charges. The other functionals' energies are single points on those structures, with hybrids only where the slab has a gap. A lower pose or path may exist, and only a few sorts of first reaction were searched. On a layer those were up to three sorts at what is left of the surface, and one attack on the inhibitor.", "known_errors": "Such calculations failed our test of whether they predict a measured selectivity. A kinetic rule, which we fixed beforehand, turned their energies into a call of growth on one surface, on the other, or with no selectivity. It was right for 22 of 50 published cases (44%), where always saying “no selectivity” is right for 25. Of the 25 selective cases it got 6 and had 3 backwards, and it called 9 of the other 25 selective. Where all the functionals agreed it was right for 19 of 38. On 24 further cases it got 11, as does that same guess. This tests the slabs, the energies and that rule together, and says nothing of any one energy's accuracy. The simpler comparisons of rates that are given here weren't tested themselves, and neither they nor the methods' agreement should be read as a forecast of whether or where a film grows. Each surface is one small, ideal patch, which is taken to stay as it is. A rate is that of the most reactive site that was found, however scarce, so a face with few such sites can seem as reactive as one with many. Steps, grain boundaries, dirt, later reactions, the precursor's decomposition in the gas and the growth of nuclei are left out, so a ratio of first steps' rates isn't a film's selectivity. This method's transition states missed our check against measurements: r²SCAN+rVV10 put 18 of 19, mostly of small molecules on silicon and metals, lower against the gas than experiments do, and was off by 0.38 eV on average (76% of their mean size, or 3.7 decades in a rate at 250 °C), and rev-vdW-DF2 by 0.30 eV (59%). A second check judged r²SCAN+rVV10's mean errors by pass marks that we fixed beforehand. Its measurements are mostly of small molecules, and its desorptions mostly of weakly bound ones, near 200 K. The 55 free-energy barriers to desorption from metals were 22% off, mostly too high, which passes, but is no better than guessing one value for all (rev-vdW-DF2 was 30% off, mostly too low, and misses). Without Au and Ag r²SCAN+rVV10's error is 32%, which would miss. The 31 on bare oxides and graphite were 18% off, which passes (rev-vdW-DF2 was 29% off, and misses). The 20 prefactors of desorption were 1.5 decades off, mostly too high, which only just passes, but is no better than guessing one value for all. The 16 free-energy barriers to a first reaction on metals were 26% off, mostly too low, which misses (rev-vdW-DF2 was 26% off, mostly too low, and misses). The 14 free-energy barriers to a layer's decomposition on metals were 51% off, mostly too high, which misses, and is no better than guessing one value for all (rev-vdW-DF2 was 50% off, and misses). The worst was four times too high, in a perfect layer that left its fragments no free site, and 3 more layers gave no value. The 10 chances that a precursor reacts at a collision were 4.2 decades off, too high in 8, which misses, and is no better than guessing one value for all (rev-vdW-DF2 was 4.0 decades off, too high in 8, and misses). About half of those references are our estimates from the dose that saturates a face, whereas the calculation is for its best site. The 12 chances that H₂ or CH₄ reacts at a collision with a metal were 1.6 decades off, too high in 12, which passes (rev-vdW-DF2 was 1.0 decades off, too high in 10, and passes). The 43 full layers' densities were 27% off, which misses. On metals the outcome was right for 42 of 43 molecules that react on heating, and 18 of 27 that leave whole, which misses. Another 5 of its slowest cases hadn't ended. No rate was checked for a precursor of Mo, Ru or Hf, on a native oxide, or for any precursor on a layer. The Si₃N₄ slab isn't in its lowest form. The values here count from the slab as it was prepared, unless they say otherwise.", "definitions": "Energies are electronic ones, in eV, with no zero-point term. A binding energy, a top and a reaction energy count from the surface and the molecule apart, and are negative where they lie lower. A reaction's top is its highest saddle, or what stands in for one, and its products may lie higher still. Its barrier is that top above the whole molecule's bound state, as it's given. No barrier was searched between that state and the gas or a path's start, so the desorption barrier is taken as the binding's size. A reaction's values are those of the site where its path was followed, and its product may lie lower at another. A table of the fastest reaction's rates takes each method's own fastest at each temperature. But on a layer each reaction's way in from the gas was followed too, and gives the top where it's the harder step. A layer's loss counts from the intact layer, with any co-reactant apart. It's that of one of the better-held molecules, so a weaker one may go sooner, and the last ones later. A method that has no value for it is given r²SCAN+rVV10's in the fates. Those and the uptakes are a freshly dosed layer's, before any co-reactant. A star marks what is bound to the surface, and ·H a molecule or ligand that has taken up a hydrogen.", "rates": {"about": "Rates are by transition-state theory, from each named method's energies on r²SCAN+rVV10's structures, with a value for each temperature. The spread is the range of the methods' logarithms. rev-vdW-DF2 and optB88-vdW are close kin, so their agreement shows little. Gases are ideal, with their translation, rigid rotation, symmetry number and spin. Calculated vibrations are r²SCAN+rVV10's harmonic ones, of the whole molecule and of the surface's light atoms that it engages. A small imaginary one counts as real, and any under 50 cm⁻¹ is raised to that. Estimated vibrations come from a rule of ours, which turns a gas's rigid motions into soft vibrations and is fitted to calculated ones, so their prefactors are only typical ones. On 919 calculated states, most of them outside that fit, it misses the free energy's thermal part by 12% on average (about 13-fold in a rate at 280 °C), and by far more with bulky ligands, so it's shifted to match a like calculated state where there is one. For a bulky precursor that is bonded or reacting on an insulator's layer, that shift instead comes from fits of ours to how tightly its structure is held, made on about 4,000 calculated states. With each face left out in turn, they miss those states' thermal part by 5% on average (about threefold in a rate at 250 °C). They're less sure in the most crowded states, and at a top that is no saddle. On a conductor's layer the same fits are used, and are less sure, since they were made on insulators. They're corrected there by half of their mean miss on the clean face, for that precursor or else for others. Every site is taken to cover 0.2 nm², to match the calculated one, to ignore its neighbours and to trap each molecule that strikes it while it's empty. Desorption follows from that by detailed balance. “At once” marks a constant over kT/h, about 10¹³ s⁻¹, where this theory fails and no spread is given. A reaction's rate is how fast an unreacted site is converted for good, if that were its only reaction. A product can fall back until its by-product leaves, or until a further step uses it up, which is assumed to take a second. Only the time that a site spends unreacted is counted, so a rate can exceed that step's. A reaction with no barrier, whose product lies below the bound molecule, is taken straight from the gas, with no wait as that molecule, so its rate is an upper limit. A layer's group that leaves as a molecule counts as lost only once it's in the gas. An H atom that splits off an arriving molecule on a metal is assumed not to return. The rate includes the wait for a molecule, so it can't exceed the collisions, and methods that all reach that limit may still differ on the barrier. Tunnelling, other conformers and a weakly bound molecule's free gliding are left out, so the spread isn't the whole error. These are single steps on an ideal face, and not rates of growth.", "celsius": [150, 250, 350], "pressures_Pa": {"precursor": 10, "inhibitor": 100, "co-reactant": 100}}, "surfaces": {"Mo(110)": {"is": "bare Mo(110)", "work_function_eV": {"r²SCAN+rVV10": 4.74}}, "Si₃N₄": {"is": "amorphous Si₃N₄ with 4.3 NH₂ and 4.3 NH per nm²", "note": "This is one patch of 1.2 nm² of one glass, whose sites differ from each other and from other patches'. Its top has tetrahedra that share an edge, which may be unusually reactive.", "slab's_band_edges_from_the_vacuum_eV": {"r²SCAN+rVV10": {"highest_filled": -4.53, "lowest_empty": -0.76}, "HSE06-D3(BJ)": {"highest_filled": -5.15, "lowest_empty": -0.75}}}}, "precursor_on_the_clean_surfaces": {"Mo(110)": {"cell": "1.12 nm², 64 atoms before the gas, 3×3 k-points and 540 eV", "doubts": ["Some of these results are doubtful; see the notes after them."], "whole_molecule": {"held_by": "9 bonds between its C and the face's Mo, 4 bonds between its Mo and the face's Mo and 5 bonds between its O and the face's Mo", "shortest_distances_Å": {"its C to the face's Mo": 2.02, "its Mo to the face's Mo": 2.69, "its O to the face's Mo": 2.12}, "its_most_stretched_bond": "Mo–C, by 22%", "bader_charge_of_the_bound_molecule_e": -3.18, "binding_energy_eV": {"r²SCAN+rVV10": -5.35, "rev-vdW-DF2": -4.77, "optB88-vdW": -4.51, "spread": "0.84 eV (16%)"}, "vibrations": "calculated", "desorption": {"log10_prefactor_per_second_at_250_C": 20.0, "log10_rate_constant_per_second": {"r²SCAN+rVV10": [-44.3, -32.0, -23.7], "rev-vdW-DF2": [-37.4, -26.4, -19.0], "optB88-vdW": [-34.3, -23.9, -16.9], "spread": [10.0, 8.1, 6.8]}}}, "fastest_reaction_by_r²SCAN+rVV10_at_250_C": {"equation": "Mo(CO)₆ → Mo(CO)₅* + CO*", "doubts": ["Some of these results are doubtful; see the notes after them."], "sort": "scission of its Mo–CO bond", "lengths_at_its_top_Å": {"Mo–C, parting": 2.7}, "bader_charge_of_the_gas's_atoms_at_its_end_e": -3.06, "barrier_eV": {"r²SCAN+rVV10": 0.04, "rev-vdW-DF2": 0.15, "optB88-vdW": 0.19, "spread": "0.15 eV"}, "top_eV": {"r²SCAN+rVV10": -5.31, "rev-vdW-DF2": -4.62, "optB88-vdW": -4.32, "spread": "0.99 eV (19%)"}, "reaction_energy_eV": {"r²SCAN+rVV10": -5.92, "rev-vdW-DF2": -5.3, "optB88-vdW": -5.03, "spread": "0.89 eV (15%)"}, "vibrations": "calculated", "log10_prefactor_per_second_at_250_C": 12.5, "notes_on_the_results": {"doubts": ["One of its bonds parts where no saddle was located, so its saddle is that of another stage.", "Its reaction energy is that of a lower form of the product, to which no way was calculated."]}}, "log10_rate_of_the_fastest_reaction_per_site_per_second": {"r²SCAN+rVV10": [4.2, 4.1, 4.1], "rev-vdW-DF2": [4.2, 4.1, 4.1], "optB88-vdW": [4.2, 4.1, 4.1], "spread": [0.0, 0.0, 0.0]}, "notes_on_the_results": {"doubts": ["The bound molecule has a bond far longer than in the gas (Mo–C, by 22%), so it's only loosely called whole."]}}, "Si₃N₄": {"cell": "1.16 nm², 105 atoms before the gas, 1×1 k-points and 540 eV", "whole_molecule": {"held_by": "1 hydrogen bond between its O and the face's H", "shortest_distances_Å": {"its O to the face's H": 2.25}, "bader_charge_of_the_bound_molecule_e": -0.04, "binding_energy_eV": {"r²SCAN+rVV10": -0.55, "rev-vdW-DF2": -0.41, "optB88-vdW": -0.62, "HSE06-D3(BJ)": -0.67, "ωB97M-V": -0.6, "spread": "0.26 eV (47%)"}, "vibrations": "calculated", "desorption": {"log10_prefactor_per_second_at_250_C": 16.8, "log10_rate_constant_per_second": {"r²SCAN+rVV10": [11.6, 12.6, "at once"], "rev-vdW-DF2": ["at once", "at once", "at once"], "optB88-vdW": [10.7, 11.9, 12.7], "HSE06-D3(BJ)": [10.1, 11.4, 12.3], "ωB97M-V": [10.9, 12.1, 12.8]}}}, "fastest_reaction_by_r²SCAN+rVV10_at_250_C": {"equation": "Mo(CO)₆ → Mo(CO)₅* + CO", "sort": "loss of its CO to the gas", "lengths_at_its_top_Å": {"Mo–C, parting": 2.66, "Mo–N, forming": 2.89}, "barrier_eV": {"r²SCAN+rVV10": 1.09, "rev-vdW-DF2": 1.07, "optB88-vdW": 1.05, "HSE06-D3(BJ)": 1.16, "ωB97M-V": 1.17, "spread": "0.12 eV (11%)"}, "top_eV": {"r²SCAN+rVV10": 0.54, "rev-vdW-DF2": 0.66, "optB88-vdW": 0.43, "HSE06-D3(BJ)": 0.49, "ωB97M-V": 0.57, "spread": "0.23 eV (43%)"}, "reaction_energy_with_the_by_product_in_the_gas_eV": {"r²SCAN+rVV10": -0.04, "rev-vdW-DF2": 0.04, "optB88-vdW": -0.15, "HSE06-D3(BJ)": -0.2, "ωB97M-V": -0.19, "spread": "0.24 eV"}, "desorption_barrier_of_the_by_product_eV": {"r²SCAN+rVV10": 0.32, "rev-vdW-DF2": 0.29, "optB88-vdW": 0.37, "HSE06-D3(BJ)": 0.35, "ωB97M-V": 0.32, "spread": "0.08 eV (25%)"}, "vibrations": "calculated", "log10_prefactor_per_second_at_250_C": 12.6}, "log10_rate_of_the_fastest_reaction_per_site_per_second": {"r²SCAN+rVV10": [-7.6, -6.2, -5.2], "rev-vdW-DF2": [-9.0, -7.4, -6.2], "optB88-vdW": [-6.2, -5.1, -4.3], "HSE06-D3(BJ)": [-6.9, -5.7, -4.8], "ωB97M-V": [-7.9, -6.4, -5.4], "spread": [2.8, 2.3, 1.9]}, "other_reactions": [{"equation": "Mo(CO)₆ → MoC₆O₆(NH₂)*, with what it took from the face in brackets", "doubts": ["Some of these results are doubtful; see the notes after them."], "r²SCAN+rVV10": {"top_eV": 1.0, "reaction_energy_eV": -0.6}, "notes_on_the_results": {"doubts": ["Its reaction energy is that of a lower form of the product, to which no way was calculated."]}}]}}, "inhibitor_on_the_clean_surfaces": {"Mo(110)": {"cell": "1.12 nm², 64 atoms before the gas, 3×3 k-points and 510 eV", "doubts": ["Some of these results are doubtful; see the notes after them."], "whole_molecule": {"held_by": "1 bond between its N and the face's Mo", "shortest_distances_Å": {"its N to the face's Mo": 2.43}, "its_most_stretched_bond": "Si–N, by 5%", "bader_charge_of_the_bound_molecule_e": -0.17, "binding_energy_eV": {"r²SCAN+rVV10": -1.66, "rev-vdW-DF2": -1.4, "optB88-vdW": -1.51, "spread": "0.26 eV (16%)"}, "vibrations": "calculated", "desorption": {"log10_prefactor_per_second_at_250_C": 20.1, "log10_rate_constant_per_second": {"r²SCAN+rVV10": [0.4, 4.2, 6.7], "rev-vdW-DF2": [3.6, 6.7, 8.9], "optB88-vdW": [2.3, 5.7, 8.0], "spread": [3.2, 2.5, 2.2]}}}, "fastest_reaction_by_r²SCAN+rVV10_at_250_C": {"equation": "SiMe₂(nBu)(NMe₂) → C₈H₂₀NSi* + H*, by C–H scission", "doubts": ["Some of these results are doubtful; see the notes after them."], "sort": "scission of one of its C–H bonds", "lengths_at_its_top_Å": {"C–H, parting": 1.49}, "bader_charge_of_the_gas's_atoms_at_its_end_e": -1.16, "barrier_eV": {"r²SCAN+rVV10": 0.44, "rev-vdW-DF2": 0.42, "optB88-vdW": 0.5, "spread": "0.08 eV (18%)"}, "top_eV": {"r²SCAN+rVV10": -1.22, "rev-vdW-DF2": -0.98, "optB88-vdW": -1.0, "spread": "0.24 eV (20%)"}, "reaction_energy_eV": {"r²SCAN+rVV10": -2.62, "rev-vdW-DF2": -2.28, "optB88-vdW": -2.29, "spread": "0.34 eV (13%)"}, "vibrations": "calculated", "log10_prefactor_per_second_at_250_C": 12.5, "notes_on_the_results": {"doubts": ["On its path the molecule comes near its periodic image, so the values include that contact.", "Its reaction energy is that of a lower form of the product, to which no way was calculated."]}}, "log10_rate_of_the_fastest_reaction_per_site_per_second": {"r²SCAN+rVV10": [5.3, 5.3, 5.2], "rev-vdW-DF2": [5.3, 5.3, 5.2], "optB88-vdW": [5.3, 5.3, 5.2], "spread": [0.0, 0.0, 0.0]}, "other_reactions": [{"equation": "SiMe₂(nBu)(NMe₂) → SiMe₂(nBu)* + NMe₂*", "doubts": ["Some of these results are doubtful; see the notes after them."], "r²SCAN+rVV10": {"top_eV": -1.16, "reaction_energy_eV": -2.38}, "notes_on_the_results": {"doubts": ["On its path the molecule comes near its periodic image, so the values include that contact.", "Its reaction energy is that of a lower form of the product, to which no way was calculated."]}}], "notes_on_the_results": {"doubts": ["The bound molecule comes within 2.4 Å of its periodic image, so its energy includes that contact."]}}, "Si₃N₄": {"cell": "2.33 nm², 210 atoms before the gas, 1×1 k-points and 510 eV", "whole_molecule": {"held_by": "1 hydrogen bond between its N and the face's H", "shortest_distances_Å": {"its N to the face's H": 2.16}, "bader_charge_of_the_bound_molecule_e": 0.0, "binding_energy_eV": {"r²SCAN+rVV10": -0.87, "rev-vdW-DF2": -0.75, "optB88-vdW": -1.04, "HSE06-D3(BJ)": -0.92, "ωB97M-V": -0.97, "spread": "0.29 eV (33%)"}, "vibrations": "calculated", "desorption": {"log10_prefactor_per_second_at_250_C": 19.2, "log10_rate_constant_per_second": {"r²SCAN+rVV10": [10.2, 12.0, 13.1], "rev-vdW-DF2": [11.6, "at once", "at once"], "optB88-vdW": [8.1, 10.2, 11.7], "HSE06-D3(BJ)": [9.5, 11.4, 12.6], "ωB97M-V": [9.0, 11.0, 12.3], "spread": [3.5, null, null]}}}, "fastest_reaction_by_r²SCAN+rVV10_at_250_C": {"equation": "N–H* + SiMe₂(nBu)(NMe₂) → N–SiMe₂(nBu)* + HNMe₂", "sort": "exchange of its NMe₂ with the face's N–H", "lengths_at_its_top_Å": {"N–H, parting": 1.76, "H–N, forming": 1.05, "Si–N, forming": 2.42}, "barrier_eV": {"r²SCAN+rVV10": 1.38, "rev-vdW-DF2": 1.29, "optB88-vdW": 1.33, "HSE06-D3(BJ)": 1.34, "ωB97M-V": 1.42, "spread": "0.13 eV (9%)"}, "top_eV": {"r²SCAN+rVV10": 0.52, "rev-vdW-DF2": 0.54, "optB88-vdW": 0.29, "HSE06-D3(BJ)": 0.42, "ωB97M-V": 0.45, "spread": "0.25 eV (48%)"}, "reaction_energy_with_the_by_product_in_the_gas_eV": {"r²SCAN+rVV10": -0.59, "rev-vdW-DF2": -0.54, "optB88-vdW": -0.73, "HSE06-D3(BJ)": -0.76, "ωB97M-V": -0.67, "spread": "0.22 eV (37%)"}, "desorption_barrier_of_the_by_product_eV": {"r²SCAN+rVV10": 0.45, "rev-vdW-DF2": 0.4, "optB88-vdW": 0.52, "HSE06-D3(BJ)": 0.48, "ωB97M-V": 0.46, "spread": "0.12 eV (27%)"}, "vibrations": "calculated", "log10_prefactor_per_second_at_250_C": 11.3}, "log10_rate_of_the_fastest_reaction_per_site_per_second": {"r²SCAN+rVV10": [-10.2, -8.8, -7.8], "rev-vdW-DF2": [-10.5, -9.0, -8.0], "optB88-vdW": [-7.5, -6.6, -6.0], "HSE06-D3(BJ)": [-9.0, -7.8, -7.0], "ωB97M-V": [-9.4, -8.2, -7.3], "spread": [3.0, 2.4, 2.0]}}}, "inhibitor_layers": {"Mo(110)": {"form": "a layer of SiC₈H₂₀N from SiMe₂(nBu)(NMe₂), held by C–Mo and N–Mo bonds (SiMe₂(nBu)(NMe₂) → SiC₈H₂₀N* + ½ H₂)", "doubts": ["Some of these results are doubtful; see the notes after them."], "molecules_in_the_cell": 3, "molecules_per_nm2": 2.0, "height_Å": 6.8, "bonds_to_the_face": {"C–Mo": {"for_each_molecule": 2.3, "mean_Å": 2.37}, "N–Mo": {"for_each_molecule": 1.0, "mean_Å": 2.41}}, "share_of_the_face_hidden_from_above": 0.95, "widest_opening_from_above_Å": 1.3, "widest_opening_with_one_missing_Å": 3.0, "energy_of_adding_the_first_eV": {"r²SCAN+rVV10": -1.95, "rev-vdW-DF2": -1.73, "optB88-vdW": -1.74, "spread": "0.22 eV (11%)"}, "loss_by_heat": {"equation": "C₈H₂₀NSi* → CH₂* + C₇H₁₈NSi*", "doubts": ["Only the scission of one of each molecule's Si–C bonds was searched. Its other bonds may part far sooner.", "Some of these results are doubtful; see the notes after them."], "top_eV": {"r²SCAN+rVV10": 0.26, "rev-vdW-DF2": 0.26, "optB88-vdW": 0.36, "spread": "0.10 eV (38%)"}, "reaction_energy_eV": {"r²SCAN+rVV10": -0.3, "rev-vdW-DF2": -0.22, "optB88-vdW": -0.12, "spread": "0.18 eV (60%)"}, "vibrations": "estimated", "log10_rate_of_crossing_its_top_per_molecule_per_second": {"r²SCAN+rVV10": [9.8, 10.5, 11.0], "rev-vdW-DF2": [9.9, 10.5, 11.0], "optB88-vdW": [8.6, 9.5, 10.2], "spread": [1.3, 1.0, 0.8]}, "notes_on_the_results": {"doubts": ["By r²SCAN+rVV10 at 250 °C its product mostly falls back, so its rate of crossing is an upper limit on its decomposing by this path.", "Its top has no imaginary vibration among the atoms that were moved, so it's very flat, or needs more of the face to move.", "In C₈H₂₀NSi* → CH₂* + C₇H₁₈NSi* nothing was followed to the gas. Its products lie where the path ended, which may be far above their lowest places. So the molecule may decompose nearly as fast as it crosses that top."]}}, "notes_on_the_results": {"doubts": ["The program warned of the cell with 4 molecules (density in vacuum)."]}}, "Si₃N₄": {"no_layer": "No layer was built, since by r²SCAN+rVV10 the whole molecule leaves within a second even at 100 °C, and no reaction that was found would leave a lasting product within an hour at 1 kPa and up to 400 °C."}}, "precursor_on_a_full_layer": {"Mo(110)": {"note": "These take the layer as given, though r²SCAN+rVV10 doesn't show it to stay at 150 or 250 or 350 °C.", "cell": "1.54 nm², with 178 atoms in the slab and its layer, 2×2 k-points and a cutoff of 540 eV", "whole_molecule": {"held_by": "no bond or hydrogen bond, going by distances", "shortest_distances_Å": {"its O to an inhibitor's H": 2.32}, "height_of_its_Mo_above_the_undisturbed_layer's_highest_heavy_atom_Å": 0.5, "bader_charge_of_the_bound_molecule_e": -0.1, "binding_energy_eV": {"r²SCAN+rVV10": -0.53, "rev-vdW-DF2": -0.41, "optB88-vdW": -0.68, "spread": "0.27 eV (51%)"}, "vibrations": "estimated", "desorption": {"log10_prefactor_per_second_at_250_C": 16.4, "log10_rate_constant_per_second": {"r²SCAN+rVV10": [11.4, 12.4, 13.0], "rev-vdW-DF2": [12.9, "at once", "at once"], "optB88-vdW": [9.6, 11.0, 11.8], "spread": [3.3, null, null]}}}, "reactions": "No attack on the inhibitor was searched, since none of the usual sorts suits it and this precursor. The products of scission of its Mo–CO bond didn't keep their bonds as DFT relaxed them."}}, "precursor_on_a_layer_with_one_molecule_missing": {"Mo(110)": {"note": "These take the layer as given, though r²SCAN+rVV10 doesn't show it to stay at 150 or 250 or 350 °C.", "cell": "1.54 nm², with 148 atoms in the slab and its layer, 2×2 k-points and a cutoff of 540 eV", "not_searched": ["No further reaction was searched, since in the learned potential the precursor reacts freely with the face itself."], "whole_molecule": {"held_by": "bonding of its O to the face's Mo", "shortest_distances_Å": {"its O to the face's Mo": 2.28}, "height_of_its_Mo_above_the_undisturbed_layer's_highest_heavy_atom_Å": 0.7, "bader_charge_of_the_bound_molecule_e": -0.26, "binding_energy_eV": {"r²SCAN+rVV10": -0.53, "rev-vdW-DF2": -0.38, "optB88-vdW": -0.64, "spread": "0.26 eV (49%)"}, "vibrations": "estimated", "desorption": {"log10_prefactor_per_second_at_250_C": 17.0, "log10_rate_constant_per_second": {"r²SCAN+rVV10": [11.0, 12.1, 12.9], "rev-vdW-DF2": [12.8, "at once", "at once"], "optB88-vdW": [9.6, 11.0, 12.0], "spread": [3.2, null, null]}}}, "fastest_reaction_by_r²SCAN+rVV10_at_250_C": {"equation": "Mo(CO)₆ → Mo(CO)₅* + CO*", "sort": "scission of its Mo–CO bond", "lengths_at_its_top_Å": {"Mo–C, parting": 2.86}, "barrier_eV": "Its top lies below the bound state that is given.", "top_eV": {"r²SCAN+rVV10": -5.21, "rev-vdW-DF2": -4.59, "optB88-vdW": -4.41, "spread": "0.80 eV (15%)"}, "reaction_energy_eV": {"r²SCAN+rVV10": -5.5, "rev-vdW-DF2": -4.86, "optB88-vdW": -4.67, "spread": "0.83 eV (15%)"}, "vibrations": "estimated"}, "log10_rate_of_the_fastest_reaction_per_site_per_second": {"r²SCAN+rVV10": [4.2, 4.2, 4.1], "rev-vdW-DF2": [4.2, 4.2, 4.1], "optB88-vdW": [4.2, 4.2, 4.1], "spread": [0.0, 0.0, 0.0]}, "other_reactions": [{"equation": "Mo(CO)₆ → its products* (Mo–C parted)", "doubts": ["Some of these results are doubtful; see the notes after them."], "r²SCAN+rVV10": {"reaction_energy_eV": -5.24}, "notes_on_the_results": {"doubts": ["No barrier was found.", "That nothing hinders its way from the gas is the learned potential's finding alone."]}}]}}, "comparison": {"about": "These are calculated steps on ideal slabs, and no forecast of whether or where a film grows, even where the methods agree. A rule that we built on such steps called 22 of 50 published cases of selective deposition rightly (44%), where always saying “no selectivity” gets 25. What follows comes from the same states as the rates above. The precursor's uptake is how often an empty site gains it for at least a second. Where the bound molecule stays that long, every collision is assumed to count, less any that a calculated saddle before that state turns back. Otherwise it's the collisions times the chance of its likeliest reaction that leaves its central atom there. It has a range where a product can fall back or carry that atom off, or where the whole molecule, if it ignored its neighbours, would fill most sites but leaves within a second, as the further step that uses that state up takes a second or no time. Where r²SCAN+rVV10 has a by-product leave within that second, its calculated exit is the further step, and gives no range. By our own criterion the inhibitor stays where a lone molecule takes the layer's form within 100 s at 100 Pa, and then can't return to the gas within a second. A form that loses an H to a metal, or an acidic one to a bare metallic nitride's N or a metal's adsorbed O (whose hop to the metal is assumed), stays instead unless it's over 0.2 eV uphill in free energy, with that H adsorbed or gone as H₂ at 0.1 Pa, and always where we lack the H's energy. The layer is then taken to be complete, unless heat removes one of its molecules, or takes one over the top of a scission on a metal (other than a β hydrogen's), within a second, which may only thin it, and the precursor then has no rate. Nor has it where a form that wouldn't last crosses such a top, or loses one of two fragments other than H, sooner than it returns to the gas. Otherwise, where no form stays the surface is taken to be clean, though a few molecules may still break there, and where only another form does, whose layer wasn't calculated, the precursor has no rate. A layer is full by our own cut-off on what a further molecule gains, and a missing molecule's site is as it was before the inhibitor came. Further bonds, cross-links and reactions of a molecule's leftover ligands are left out, and only a few sorts of loss were searched. A form that has given off a by-product is assumed not to return, though on a hydroxylated oxide it might, by taking a neighbouring OH's proton.", "the_inhibitor's_fate": {"Mo(110)": {"note": "These leave out a possible way of decomposing, which wasn't searched.", "r²SCAN+rVV10": ["thins or decomposes", "thins or decomposes", "thins or decomposes"], "rev-vdW-DF2": ["thins or decomposes", "thins or decomposes", "thins or decomposes"], "optB88-vdW": ["thins or decomposes", "thins or decomposes", "thins or decomposes"]}, "Si₃N₄": {"r²SCAN+rVV10": ["reacts too slowly to stay", "reacts too slowly to stay", "reacts too slowly to stay"], "rev-vdW-DF2": ["reacts too slowly to stay", "reacts too slowly to stay", "reacts too slowly to stay"], "optB88-vdW": ["reacts too slowly to stay", "reacts too slowly to stay", "reacts too slowly to stay"], "HSE06-D3(BJ)": ["reacts too slowly to stay", "reacts too slowly to stay", "reacts too slowly to stay"], "ωB97M-V": ["reacts too slowly to stay", "reacts too slowly to stay", "reacts too slowly to stay"]}}, "log10_of_the_precursor's_uptake_on_Mo(110)_over_that_on_Si₃N₄": {"without the inhibitor": {"r²SCAN+rVV10": [11.8, 10.3, 9.3], "rev-vdW-DF2": [13.2, 11.5, 10.3], "optB88-vdW": [10.4, 9.2, 8.4], "spread": [2.8, 2.3, 1.9]}}, "at_250_C": {"the inhibitor": "By r²SCAN+rVV10, on Mo(110) the inhibitor thins or decomposes, and on Si₃N₄ it reacts too slowly to stay. On Mo(110) heat breaks up a better-held molecule of the layer in very roughly 10^-11 s (C₈H₂₀NSi* → CH₂* + C₇H₁₈NSi*, -0.3 eV), though its fragments may rejoin. What that leaves can differ from the calculated gap.", "without the inhibitor": "By r²SCAN+rVV10, on Mo(110) the precursor binds by 5.4 eV and stays, and is assumed to be taken up at every collision, which is an upper limit, as any barrier on its way in is left out. On Mo(110) its bound state already has a bond far longer than in the gas, and so is partly reacted. On Si₃N₄ the precursor is taken up by reacting (Mo(CO)₆ → Mo(CO)₅* + CO), at about 10^-6 s⁻¹. Its calculated uptake is at least tenfold faster on Mo(110) by all 3 methods."}}, "run_times": {"about": "Measured hours of all the calculations that this pair draws on, most of which other records share. A card is a GPU.", "programs": ["dft", "dft", "PET-MAD-S 1.6.0", "dft-python", "simple-dftd3 1.7"], "r²SCAN+rVV10": {"core_hours": 1951.47}, "rev-vdW-DF2": {"core_hours": 185.4}, "optB88-vdW": {"core_hours": 153.41}, "HSE06-D3(BJ)": {"core_hours": 13.08, "card_hours": 0.05}, "ωB97M-V": {"core_hours": 79.5, "card_hours": 0.09}, "searches, and other runs": {"core_hours": 436.88, "card_hours": 0.16}}}